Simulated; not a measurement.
{"formula": "Sc4SnSiC2", "space_group": "P-6m2", "property": "optical response and colour of a metal", "method": {"name": "r²SCAN", "program": "dft", "known_error": "In our tests on 21 metals, its reflectance near 633 nm missed the measured one by 4 percentage points in the median, but by 19 to 28 in copper, TiN and AuAl₂, and in an earlier test by 38 in VN."}, "notes": ["The spectrum is that of independent particles, without local fields or spin–orbit coupling. The free electrons' damping isn't calculated, but taken as 0.1 eV. The transitions between bands are smeared by 0.1 eV, and their lifetimes, which would smooth peaks and dips, are left out.", "A reflectance is a flat surface's at normal incidence, and the colour is that of its mirror reflection in daylight. They and ε are means over polarisations. The film is free-standing and has that mean ε, and the sunlight is AM1.5G. The sphere is far smaller than the wavelength, and a value for a range is a mean over photon energy.", "The lowest plasmon is taken as the first energy at which ε₁ rises through zero with an ε₂ under 2, or under 5 if that zero is sharp. The strongest peak of energy loss can lie far higher. Over 8 eV ε₁ often grazes zero, so the plasmon can be many eV wide, and another zero could have counted. Its energy hasn't been tested against measurement."], "values": {"unscreened_plasma_energy_of_free_electrons_eV": 4.79, "least_unscreened_plasma_energy_over_polarisations_eV": 0.5, "polarisation_of_plasmon_and_onset": "across c", "lowest_plasmon_eV": 14.19, "interband_onset_eV": 0.55, "reflectance_percent": {"450 nm": 45, "550 nm": 55, "633 nm": 55, "650 nm": 55}, "permittivity_at_633_nm": {"ε1": -1.0, "ε2": 19}, "interband_ε2": {"0.5 eV": 6.7, "0.75 eV": 3.5, "1 eV": 4.6, "1.25 eV": 16, "1.5 eV": 24, "2 eV": 18, "3 eV": 10, "5 eV": 7.3}, "plasmonic_quality_−ε1/ε2_at_633_nm": 0.06, "colour_CIELAB": {"L*": 79, "a*": -2, "b*": 9, "C*": 9}, "sunlight_absorbed_by_an_opaque_piece_percent": 47, "daylight_through_a_10_nm_film_percent": 31, "width_of_hyperbolic_range_eV": 0.35, "absorption_of_a_small_sphere_in_water_um2_per_um3": {"400 to 700 nm": 19, "700 to 1350 nm": 5.3}, "mean_interband_ε2_from_800_to_2500_nm": 11}, "structure": {"cell": {"a": 3.342, "c": 14.327}, "sites": [["Sc", "2g", 0, 0, 0.3484], ["Sc", "2h", "1/3", "2/3", 0.1776], ["Sn", "1a", 0, 0, 0], ["Si", "1d", "1/3", "2/3", 0.5], ["C", "2i", "2/3", "1/3", 0.2598]], "relaxed_in": "r²SCAN", "starting_structure": "a calculated one from the Open Quantum Materials Database"}, "ground_state": {"method": "r²SCAN", "program": "dft", "energy_above_hull_meV_per_atom": 76, "magnetic_order": "none"}, "notes_on_the_results": {"notes": ["The free electrons' plasma energy is 4.79 eV (5.9 across c and 0.5 along c). The plasmon is given for light polarised across c, where the crystal conducts best. That polarisation's ε₁ first rises through zero at 1.05 eV, but with an ε₂ of 9.5 that is too damped to count as a plasmon. The lowest zero that is sharp, or has little loss, is the plasmon at 14.19 eV.", "Up to 8 eV, the mean ε₂ of the transitions between bands has local peaks of 6.8 at 0.5 eV, 25 at 1.6 eV and 12 at 4.1 eV. For light polarised across c, the ε₂ of the transitions between bands first reaches 1 at 0.55 eV. A clear window, in which it stays under 1 just above the plasmon, is looked for only where the plasmon lies under 5 eV.", "At 633 nm, by axis, ε is −7.1 + 22i across c and 11 + 13i along c. Depending on the polarisation, it reflects 62% across c and 41% along c, a contrast of 21 points.", "The absorption of a small sphere of it in water has no strong, clear peak between 0.5 and 5 eV, but rises to 60 μm² per μm³ by 5 eV. The sphere's plasmon needs ε₁ near −3.5 and a small ε₂.", "From 0.62 eV to 0.97 eV the crystal is hyperbolic: ε₁ is negative for one polarisation and positive for another, and in both larger in size than ε₂. The loss matters least at 0.83 eV, where ε is −25 + 8.1i across c and 15 + 4.8i along c. Its lower end is set by the positive ε₁, and just beyond it ε is 11 + 11i along c. Its upper end is set by the negative ε₁, and just beyond it ε is −7.0 + 7.7i across c. The next widest such range is from 0.30 to 0.50 eV."]}, "run_times": {"this_property": ["r²SCAN single point with independent-particle optics (8 atoms, 507 k-points, 99 bands, k·p interpolation between the k-points): 92 s on 4 vCPUs (Intel Xeon)."]}}